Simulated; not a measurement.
{"material": "amorphous Hf₀.₈Si₀.₂O₂ on GaAs", "family": "amorphous insulators on silicon, germanium and other cubic channels", "design": {"channel": "GaAs", "host": "Hf", "guest": "Si", "share": 0.2, "nitrogen": 0}, "what": "one periodic stack of amorphous Hf₀.₈Si₀.₂O₂ and GaAs(001), with two interfaces", "formula": "Ga48Hf36As40O102Si9", "method": "A stack is periodic, with two abrupt interfaces on GaAs(001), and has no native oxide, interlayer, hydrogen or fixed charge. Both of the channel's faces end in Ga. The insulator has just enough extra anions to take the electrons of the faces' cut bonds. The insulator was melted and quenched between the faces by the learned potential PET-MAD, with every mass set to 25 u, under restraints that keep the channel whole, its back bonds free of anions, the anions apart and the film unpolarised. Then r²SCAN relaxed it for up to about eight steps at one k-point, with the channel's inner planes held, and lined up the two sides by the potentials at their atoms. The insulator's edges are medians over 6 cells of the glass alone, which PET-MAD quenched and r²SCAN relaxed. They are from PBE0 with 1/ε∞ of exact exchange, in one snapshot of PET-MAD's zero-point and 300 K vibrations. The channel's edges are HSE06's at r²SCAN's lattice, with the valence edge raised as spin–orbit coupling raises r²SCAN's. The code is our DFT code, but for the channel's lattice and spin–orbit shift and the glass's ε∞, which are VASP's.", "check_against_measurements": {"summary": "This method failed its check, against internal photoemission from one group on 12 channels and photoemission from seven groups on silicon. Between channels, a change in the insulator's conduction edge over the channel's valence edge was 0.68 eV off (root mean square), where 0.5 was allowed and predicting no change gives 0.70. A change of insulator was 0.69 eV off for electrons, against 0.64, and 0.87 for holes, against 0.92. Without silica, both were about twice as far off as predicting no change. Against internal photoemission, the conduction edges of insulators other than silica lay 0.5 eV too low on silicon, on average, and 0.5 eV too high on germanium. Barriers for holes were 0.7 eV too high on average, and Al₂O₃'s and HfO₂'s on silicon 0.9 to 2.3 eV too high. Nine of the alloy channels weren't compared, SiGe among them. The channel's gap, which the barrier for electrons subtracts, is unchecked, as are the density, the permittivity and the bonds.", "properties": {}}, "caveats": ["The potential feels no long-range field, and it sets where the ions near the interface end up, and so the interface's dipole. Melting eight pairs again in r²SCAN moved their mean barriers by up to 0.7 eV, and the standard errors leave that out.", "A stack has a gap if r²SCAN gives it over 0.3 eV at its one k-point. The others are averaged in, and the mean is unsound if they are the majority.", "By our own rule, a cell is partly crystallised if its cations' strongest Bragg peak is over half a perfect crystal's. Glassy ones have 0.15 to 0.4 of it, and some lie between.", "The hybrid's gaps of these glasses can miss those of real films by about 2 eV either way. Silica's is 9.9 eV against a measured 8.9 (Afanas'ev and Stesmans, 2000)."], "this_stack": {"electron_barrier_ev": 2.582, "hole_barrier_ev": 2.784, "r2scan_gap_at_one_k_point_ev": 1.74}, "mean_of_all_stacks": {"electron_barrier_ev": 2.361, "hole_barrier_ev": 3.006, "percent_with_a_gap": 90.0}, "partly_crystallised": false, "strongest_bragg_peak_of_the_cations": 0.216, "mean_atom_of_the_channel_faces": {"bonds_to_insulator_anions": 2.0, "bonds_to_insulator_cations": 0.0, "bonds_along_the_face": 0.0, "share_with_under_four_bonds": 0.0}, "largest_force_left_ev_angstrom": 0.114, "quench_ps": 13.8, "structure_from_learned_potential": {"lattice_angstrom": [[11.336, 0.0, 0.0], [0.0, 11.336, 0.0], [0.0, 0.0, 32.517]], "sites_fractional": [["Ga", 0.0174, 0.0004, 0.4263], ["Ga", 0.177, 0.2276, 0.444], ["Ga", 0.0129, 0.532, 0.4413], ["Ga", 0.2315, 0.7187, 0.4361], ["Ga", 0.5105, 0.0411, 0.4431], ["Ga", 0.7373, 0.2218, 0.4461], ["Ga", 0.5127, 0.525, 0.4369], ["Ga", 0.7978, 0.7956, 0.4272], ["As", 0.1155, 0.383, 0.3952], ["As", 0.3671, 0.1428, 0.3982], ["As", 0.1404, 0.8672, 0.3892], ["As", 0.3771, 0.626, 0.3911], ["As", 0.6251, 0.3674, 0.3996], ["As", 0.8749, 0.1301, 0.3925], ["As", 0.6238, 0.8919, 0.3971], ["As", 0.8827, 0.6299, 0.3909], ["Ga", 0.9977, 0.2548, 0.3487], ["Ga", 0.2614, 0.0076, 0.3499], ["Ga", 0.0046, 0.7499, 0.3468], ["Ga", 0.2505, 0.4966, 0.3491], ["Ga", 0.5002, 0.2524, 0.3516], ["Ga", 0.7508, 0.0031, 0.3491], ["Ga", 0.505, 0.759, 0.35], ["Ga", 0.7476, 0.4961, 0.352], ["As", 0.125, 0.125, 0.3051], ["As", 0.375, 0.375, 0.3051], ["As", 0.125, 0.625, 0.3051], ["As", 0.375, 0.875, 0.3051], ["As", 0.625, 0.125, 0.3051], ["As", 0.875, 0.375, 0.3051], ["As", 0.625, 0.625, 0.3051], ["As", 0.875, 0.875, 0.3051], ["Ga", 0.0, 0.0, 0.2615], ["Ga", 0.25, 0.25, 0.2615], ["Ga", 0.0, 0.5, 0.2615], ["Ga", 0.25, 0.75, 0.2615], ["Ga", 0.5, 0.0, 0.2615], ["Ga", 0.75, 0.25, 0.2615], ["Ga", 0.5, 0.5, 0.2615], ["Ga", 0.75, 0.75, 0.2615], ["As", 0.125, 0.375, 0.2179], ["As", 0.375, 0.125, 0.2179], ["As", 0.125, 0.875, 0.2179], ["As", 0.375, 0.625, 0.2179], ["As", 0.625, 0.375, 0.2179], ["As", 0.875, 0.125, 0.2179], ["As", 0.625, 0.875, 0.2179], ["As", 0.875, 0.625, 0.2179], ["Ga", 0.0, 0.25, 0.1743], ["Ga", 0.25, 0.0, 0.1743], ["Ga", 0.0, 0.75, 0.1743], ["Ga", 0.25, 0.5, 0.1743], ["Ga", 0.5, 0.25, 0.1743], ["Ga", 0.75, 0.0, 0.1743], ["Ga", 0.5, 0.75, 0.1743], ["Ga", 0.75, 0.5, 0.1743], ["As", 0.125, 0.125, 0.1307], ["As", 0.375, 0.375, 0.1307], ["As", 0.125, 0.625, 0.1307], ["As", 0.375, 0.875, 0.1307], ["As", 0.625, 0.125, 0.1307], ["As", 0.875, 0.375, 0.1307], ["As", 0.625, 0.625, 0.1307], ["As", 0.875, 0.875, 0.1307], ["Ga", 0.9984, 0.0009, 0.0861], ["Ga", 0.2508, 0.2493, 0.0857], ["Ga", 0.0027, 0.4991, 0.0878], ["Ga", 0.2501, 0.7469, 0.0865], ["Ga", 0.4994, 0.0, 0.0882], ["Ga", 0.7468, 0.2489, 0.0849], ["Ga", 0.5032, 0.4894, 0.0862], ["Ga", 0.7518, 0.7491, 0.0887], ["As", 0.1286, 0.3793, 0.0427], ["As", 0.3749, 0.1168, 0.0422], ["As", 0.1209, 0.8715, 0.0429], ["As", 0.3719, 0.6084, 0.044], ["As", 0.6085, 0.3563, 0.0384], ["As", 0.8754, 0.1243, 0.0404], ["As", 0.6287, 0.8745, 0.046], ["As", 0.871, 0.6213, 0.0456], ["Ga", 0.9839, 0.2773, 0.0014], ["Ga", 0.2694, 0.9704, 0.0015], ["Ga", 0.0123, 0.726, 0.003], ["Ga", 0.2354, 0.5113, 0.994], ["Ga", 0.5041, 0.1956, 0.9882], ["Ga", 0.7289, 0.0131, 0.9999], ["Ga", 0.4911, 0.751, 0.01], ["Ga", 0.7565, 0.4775, 0.0069], ["O", 0.7428, 0.0989, 0.7266], ["Hf", 0.091, 0.0015, 0.7084], ["O", 0.0597, 0.1392, 0.5892], ["Hf", 0.9044, 0.8722, 0.5137], ["O", 0.7078, 0.1592, 0.5541], ["O", 0.429, 0.9694, 0.754], ["O", 0.571, 0.8898, 0.8528], ["O", 0.5492, 0.9584, 0.5725], ["O", 0.5071, 0.504, 0.9224], ["O", 0.2072, 0.8501, 0.7082], ["Hf", 0.837, 0.9577, 0.7692], ["O", 0.8899, 0.9715, 0.6188], ["Hf", 0.3685, 0.8295, 0.926], ["O", 0.2872, 0.6439, 0.6453], ["O", 0.1115, 0.6147, 0.9799], ["O", 0.984, 0.4934, 0.9095], ["O", 0.8013, 0.7401, 0.4819], ["O", 0.5073, 0.5278, 0.8366], ["Hf", 0.3606, 0.1227, 0.7403], ["O", 0.6916, 0.1205, 0.8835], ["O", 0.6186, 0.6449, 0.7262], ["O", 0.8476, 0.6426, 0.7402], ["Hf", 0.2167, 0.7624, 0.8514], ["Si", 0.8963, 0.8862, 0.9322], ["O", 0.4391, 0.426, 0.6046], ["Hf", 0.4925, 0.4967, 0.7139], ["Hf", 0.4129, 0.9419, 0.8162], ["Si", 0.7229, 0.6897, 0.7576], ["O", 0.0786, 0.9062, 0.8483], ["O", 0.2441, 0.5758, 0.5363], ["O", 0.5812, 0.7895, 0.4951], ["O", 0.2059, 0.7616, 0.9166], ["O", 0.9014, 0.911, 0.4517], ["O", 0.5633, 0.3272, 0.6865], ["O", 0.9017, 0.0282, 0.5357], ["O", 0.8559, 0.2608, 0.48], ["Hf", 0.7031, 0.2779, 0.7297], ["O", 0.3373, 0.9386, 0.6248], ["O", 0.2597, 0.9923, 0.9456], ["Hf", 0.3416, 0.1025, 0.9058], ["O", 0.0912, 0.8691, 0.5047], ["O", 0.1546, 0.0637, 0.4576], ["O", 0.7718, 0.4105, 0.8608], ["O", 0.1263, 0.9772, 0.6474], ["O", 0.1108, 0.6464, 0.4643], ["O", 0.4801, 0.1573, 0.5997], ["O", 0.7617, 0.1539, 0.6337], ["Hf", 0.6569, 0.4418, 0.8148], ["O", 0.478, 0.7799, 0.7916], ["O", 0.6505, 0.5983, 0.4509], ["O", 0.3663, 0.3298, 0.8572], ["O", 0.9517, 0.7713, 0.953], ["Hf", 0.6117, 0.751, 0.6742], ["O", 0.3661, 0.8381, 0.989], ["O", 0.2491, 0.2465, 0.6197], ["O", 0.2243, 0.5787, 0.8627], ["O", 0.535, 0.5788, 0.6619], ["O", 0.4076, 0.2166, 0.9439], ["Hf", 0.5975, 0.7859, 0.557], ["O", 0.926, 0.8978, 0.7086], ["O", 0.2545, 0.0486, 0.5479], ["O", 0.1975, 0.7937, 0.5791], ["O", 0.0302, 0.7583, 0.6411], ["Hf", 0.2504, 0.9627, 0.4987], ["O", 0.8012, 0.7268, 0.6567], ["O", 0.8737, 0.25, 0.9054], ["O", 0.7164, 0.5367, 0.953], ["O", 0.0983, 0.2781, 0.4898], ["O", 0.9744, 0.1587, 0.8443], ["Hf", 0.2061, 0.808, 0.6404], ["Hf", 0.4284, 0.5964, 0.6125], ["Hf", 0.8694, 0.1389, 0.582], ["O", 0.6276, 0.1041, 0.971], ["O", 0.586, 0.2903, 0.8363], ["Hf", 0.3597, 0.7846, 0.7395], ["O", 0.8654, 0.8585, 0.8838], ["O", 0.7763, 0.0585, 0.8109], ["O", 0.4607, 0.8259, 0.6894], ["Hf", 0.1108, 0.061, 0.8207], ["Si", 0.6027, 0.6063, 0.9309], ["O", 0.2671, 0.8216, 0.7965], ["Hf", 0.9477, 0.7172, 0.698], ["Si", 0.3604, 0.6327, 0.5149], ["O", 0.7163, 0.8324, 0.7514], ["O", 0.0835, 0.6121, 0.7042], ["O", 0.4061, 0.7051, 0.878], ["O", 0.606, 0.4242, 0.7554], ["O", 0.9608, 0.4681, 0.4889], ["O", 0.4769, 0.9761, 0.9228], ["O", 0.1297, 0.4719, 0.62], ["O", 0.5529, 0.7421, 0.6154], ["O", 0.4373, 0.6776, 0.5543], ["O", 0.0368, 0.701, 0.8613], ["Hf", 0.1797, 0.4901, 0.677], ["Hf", 0.128, 0.7099, 0.5327], ["O", 0.4337, 0.1223, 0.6791], ["O", 0.0173, 0.0212, 0.7693], ["Hf", 0.5547, 0.1067, 0.5424], ["Hf", 0.6403, 0.9751, 0.9027], ["Hf", 0.883, 0.8023, 0.6074], ["O", 0.9489, 0.2971, 0.6313], ["O", 0.2995, 0.7597, 0.4921], ["Hf", 0.4302, 0.2928, 0.644], ["O", 0.8446, 0.3299, 0.7029], ["O", 0.8645, 0.3772, 0.9807], ["Hf", 0.2148, 0.077, 0.6063], ["Hf", 0.8017, 0.0334, 0.6711], ["O", 0.4413, 0.1103, 0.8492], ["O", 0.6937, 0.632, 0.8028], ["O", 0.9651, 0.7373, 0.5548], ["O", 0.1806, 0.1343, 0.8785], ["Si", 0.9656, 0.3289, 0.5003], ["Si", 0.9631, 0.2787, 0.6813], ["O", 0.9664, 0.1335, 0.6885], ["O", 0.6716, 0.6276, 0.5375], ["O", 0.3446, 0.4085, 0.6857], ["O", 0.0741, 0.2378, 0.9577], ["O", 0.3147, 0.9156, 0.8692], ["Hf", 0.559, 0.7069, 0.8404], ["O", 0.0799, 0.3517, 0.694], ["O", 0.3694, 0.6108, 0.7341], ["O", 0.7664, 0.2999, 0.7882], ["O", 0.2696, 0.0678, 0.7963], ["O", 0.8973, 0.8244, 0.8052], ["O", 0.2596, 0.4986, 0.9364], ["O", 0.4298, 0.2403, 0.7797], ["O", 0.7633, 0.9217, 0.9496], ["Hf", 0.118, 0.6002, 0.9156], ["Hf", 0.4945, 0.0018, 0.637], ["O", 0.5339, 0.7148, 0.9555], ["Hf", 0.0241, 0.1531, 0.9097], ["Hf", 0.7943, 0.2065, 0.8432], ["Hf", 0.3766, 0.4939, 0.8814], ["O", 0.4241, 0.0132, 0.4914], ["O", 0.6521, 0.9326, 0.6593], ["Si", 0.4526, 0.2453, 0.8295], ["Si", 0.6727, 0.676, 0.4912], ["Hf", 0.8382, 0.4176, 0.9177], ["O", 0.9762, 0.0025, 0.9344], ["O", 0.2035, 0.1276, 0.7174], ["O", 0.4238, 0.545, 0.484], ["O", 0.6583, 0.6696, 0.891], ["O", 0.7676, 0.8406, 0.5611], ["O", 0.9545, 0.3109, 0.5508], ["Hf", 0.0849, 0.321, 0.5952], ["O", 0.6164, 0.1359, 0.4737], ["Si", 0.9607, 0.8172, 0.8487]]}, "structure_after_r2scan": {"lattice_angstrom": [[11.336, 0.0, 0.0], [0.0, 11.336, 0.0], [0.0, 0.0, 32.517]], "sites_fractional": [["Ga", 0.016, 0.0005, 0.4258], ["Ga", 0.1746, 0.2277, 0.4439], ["Ga", 0.0106, 0.532, 0.441], ["Ga", 0.2314, 0.7188, 0.4356], ["Ga", 0.509, 0.0389, 0.4424], ["Ga", 0.7355, 0.2201, 0.4456], ["Ga", 0.5126, 0.5218, 0.4367], ["Ga", 0.7951, 0.7935, 0.4261], ["As", 0.115, 0.383, 0.3952], ["As", 0.3651, 0.1418, 0.398], ["As", 0.1395, 0.8669, 0.3891], ["As", 0.377, 0.6251, 0.3911], ["As", 0.6239, 0.3655, 0.3991], ["As", 0.8742, 0.1307, 0.3922], ["As", 0.6225, 0.8907, 0.3968], ["As", 0.8807, 0.6286, 0.3904], ["Ga", 0.9982, 0.2551, 0.3488], ["Ga", 0.2604, 0.0069, 0.3498], ["Ga", 0.0034, 0.749, 0.3468], ["Ga", 0.2501, 0.4965, 0.3491], ["Ga", 0.4987, 0.2511, 0.3514], ["Ga", 0.7502, 0.0023, 0.349], ["Ga", 0.5041, 0.7577, 0.35], ["Ga", 0.746, 0.4951, 0.3517], ["As", 0.125, 0.125, 0.3051], ["As", 0.375, 0.375, 0.3051], ["As", 0.125, 0.625, 0.3051], ["As", 0.375, 0.875, 0.3051], ["As", 0.625, 0.125, 0.3051], ["As", 0.875, 0.375, 0.3051], ["As", 0.625, 0.625, 0.3051], ["As", 0.875, 0.875, 0.3051], ["Ga", 0.0, 0.0, 0.2615], ["Ga", 0.25, 0.25, 0.2615], ["Ga", 0.0, 0.5, 0.2615], ["Ga", 0.25, 0.75, 0.2615], ["Ga", 0.5, 0.0, 0.2615], ["Ga", 0.75, 0.25, 0.2615], ["Ga", 0.5, 0.5, 0.2615], ["Ga", 0.75, 0.75, 0.2615], ["As", 0.125, 0.375, 0.2179], ["As", 0.375, 0.125, 0.2179], ["As", 0.125, 0.875, 0.2179], ["As", 0.375, 0.625, 0.2179], ["As", 0.625, 0.375, 0.2179], ["As", 0.875, 0.125, 0.2179], ["As", 0.625, 0.875, 0.2179], ["As", 0.875, 0.625, 0.2179], ["Ga", 0.0, 0.25, 0.1743], ["Ga", 0.25, 0.0, 0.1743], ["Ga", 0.0, 0.75, 0.1743], ["Ga", 0.25, 0.5, 0.1743], ["Ga", 0.5, 0.25, 0.1743], ["Ga", 0.75, 0.0, 0.1743], ["Ga", 0.5, 0.75, 0.1743], ["Ga", 0.75, 0.5, 0.1743], ["As", 0.125, 0.125, 0.1307], ["As", 0.375, 0.375, 0.1307], ["As", 0.125, 0.625, 0.1307], ["As", 0.375, 0.875, 0.1307], ["As", 0.625, 0.125, 0.1307], ["As", 0.875, 0.375, 0.1307], ["As", 0.625, 0.625, 0.1307], ["As", 0.875, 0.875, 0.1307], ["Ga", 0.9975, 0.0021, 0.0859], ["Ga", 0.2505, 0.2504, 0.0854], ["Ga", 0.0022, 0.5006, 0.0874], ["Ga", 0.2499, 0.7476, 0.0862], ["Ga", 0.4987, 0.0013, 0.0876], ["Ga", 0.7469, 0.2493, 0.0846], ["Ga", 0.5018, 0.4911, 0.0858], ["Ga", 0.7507, 0.7503, 0.0884], ["As", 0.13, 0.3828, 0.0419], ["As", 0.3754, 0.1205, 0.0414], ["As", 0.1209, 0.8739, 0.0427], ["As", 0.3714, 0.611, 0.0427], ["As", 0.609, 0.3582, 0.0379], ["As", 0.8769, 0.1281, 0.0394], ["As", 0.6291, 0.8777, 0.0451], ["As", 0.8716, 0.6245, 0.0448], ["Ga", 0.9833, 0.2844, 0.0], ["Ga", 0.2673, 0.9752, 0.0007], ["Ga", 0.0122, 0.7305, 0.002], ["Ga", 0.2339, 0.5158, 0.9919], ["Ga", 0.5051, 0.2012, 0.9869], ["Ga", 0.7292, 0.018, 0.9994], ["Ga", 0.4887, 0.7572, 0.0091], ["Ga", 0.7557, 0.4824, 0.0064], ["O", 0.7469, 0.1097, 0.7238], ["Hf", 0.094, 0.0102, 0.707], ["O", 0.059, 0.147, 0.589], ["Hf", 0.9041, 0.87, 0.5115], ["O", 0.7042, 0.1511, 0.5518], ["O", 0.4312, 0.9803, 0.7532], ["O", 0.5716, 0.901, 0.853], ["O", 0.5442, 0.9576, 0.5717], ["O", 0.5056, 0.5156, 0.9208], ["O", 0.2112, 0.8592, 0.7069], ["Hf", 0.838, 0.9719, 0.767], ["O", 0.8897, 0.9756, 0.6156], ["Hf", 0.3687, 0.8378, 0.9249], ["O", 0.2921, 0.6515, 0.6438], ["O", 0.1113, 0.6202, 0.9784], ["O", 0.9794, 0.5082, 0.9084], ["O", 0.8029, 0.7353, 0.4804], ["O", 0.5074, 0.5398, 0.835], ["Hf", 0.3619, 0.1329, 0.7393], ["O", 0.6923, 0.1288, 0.8822], ["O", 0.6195, 0.6567, 0.725], ["O", 0.8488, 0.6531, 0.7389], ["Hf", 0.2165, 0.7735, 0.8497], ["Si", 0.8974, 0.8956, 0.9312], ["O", 0.4444, 0.4296, 0.6041], ["Hf", 0.4945, 0.5048, 0.7124], ["Hf", 0.4147, 0.9522, 0.8156], ["Si", 0.7244, 0.7017, 0.7563], ["O", 0.0792, 0.9181, 0.8455], ["O", 0.2427, 0.575, 0.5352], ["O", 0.5827, 0.7853, 0.4932], ["O", 0.2062, 0.7706, 0.915], ["O", 0.8979, 0.9103, 0.4499], ["O", 0.5662, 0.3331, 0.6852], ["O", 0.9063, 0.0279, 0.5322], ["O", 0.8535, 0.2609, 0.4797], ["Hf", 0.7062, 0.2876, 0.7287], ["O", 0.334, 0.9432, 0.6237], ["O", 0.2581, 0.001, 0.9449], ["Hf", 0.3395, 0.111, 0.9051], ["O", 0.0908, 0.8668, 0.5024], ["O", 0.1526, 0.0643, 0.4571], ["O", 0.7694, 0.4213, 0.86], ["O", 0.1243, 0.9822, 0.6459], ["O", 0.11, 0.6457, 0.4631], ["O", 0.4791, 0.1591, 0.5988], ["O", 0.7734, 0.1663, 0.6305], ["Hf", 0.6569, 0.453, 0.8135], ["O", 0.4817, 0.7915, 0.7904], ["O", 0.6521, 0.5894, 0.4515], ["O", 0.3641, 0.3421, 0.8554], ["O", 0.9538, 0.781, 0.9521], ["Hf", 0.617, 0.7584, 0.6723], ["O", 0.3641, 0.8443, 0.988], ["O", 0.2501, 0.2518, 0.6188], ["O", 0.2236, 0.5898, 0.8607], ["O", 0.5404, 0.5856, 0.6607], ["O", 0.4086, 0.2246, 0.9428], ["Hf", 0.5973, 0.7877, 0.555], ["O", 0.9286, 0.9078, 0.7065], ["O", 0.2515, 0.0511, 0.547], ["O", 0.198, 0.7959, 0.5772], ["O", 0.0287, 0.7664, 0.6389], ["Hf", 0.2478, 0.963, 0.4982], ["O", 0.8013, 0.7328, 0.6552], ["O", 0.8736, 0.2621, 0.904], ["O", 0.7133, 0.5453, 0.953], ["O", 0.095, 0.2804, 0.4895], ["O", 0.9737, 0.1707, 0.8427], ["Hf", 0.2054, 0.8126, 0.6384], ["Hf", 0.4325, 0.6002, 0.6116], ["Hf", 0.8704, 0.1408, 0.577], ["O", 0.6269, 0.1063, 0.9694], ["O", 0.5846, 0.3014, 0.8347], ["Hf", 0.3644, 0.7971, 0.7377], ["O", 0.8684, 0.8693, 0.8827], ["O", 0.7769, 0.073, 0.8084], ["O", 0.466, 0.8419, 0.6864], ["Hf", 0.1106, 0.0744, 0.8192], ["Si", 0.6021, 0.6163, 0.9299], ["O", 0.2713, 0.829, 0.7948], ["Hf", 0.9486, 0.7271, 0.6964], ["Si", 0.3594, 0.6312, 0.5139], ["O", 0.7186, 0.8439, 0.7492], ["O", 0.0868, 0.6246, 0.7017], ["O", 0.4061, 0.7157, 0.8762], ["O", 0.608, 0.4352, 0.7538], ["O", 0.9569, 0.4698, 0.4888], ["O", 0.4741, 0.9859, 0.9216], ["O", 0.1381, 0.4774, 0.6202], ["O", 0.5548, 0.7468, 0.6139], ["O", 0.4376, 0.6772, 0.553], ["O", 0.0373, 0.7129, 0.8592], ["Hf", 0.1849, 0.4991, 0.6771], ["Hf", 0.1269, 0.7093, 0.5314], ["O", 0.4362, 0.1262, 0.6782], ["O", 0.0181, 0.0332, 0.7675], ["Hf", 0.5485, 0.1055, 0.5416], ["Hf", 0.6394, 0.9868, 0.9036], ["Hf", 0.8817, 0.8061, 0.6053], ["O", 0.9588, 0.3155, 0.6328], ["O", 0.3, 0.7578, 0.4912], ["Hf", 0.4328, 0.2962, 0.643], ["O", 0.8489, 0.3402, 0.7032], ["O", 0.8634, 0.3836, 0.9797], ["Hf", 0.2138, 0.0832, 0.6054], ["Hf", 0.8072, 0.0448, 0.6679], ["O", 0.4392, 0.1217, 0.8482], ["O", 0.6949, 0.6442, 0.8015], ["O", 0.9649, 0.7375, 0.5538], ["O", 0.1789, 0.143, 0.8771], ["Si", 0.9622, 0.3306, 0.4999], ["Si", 0.9693, 0.2909, 0.6821], ["O", 0.9712, 0.1447, 0.6871], ["O", 0.6737, 0.628, 0.5377], ["O", 0.3484, 0.4141, 0.6851], ["O", 0.0743, 0.2483, 0.956], ["O", 0.3147, 0.9254, 0.8679], ["Hf", 0.5606, 0.7183, 0.8395], ["O", 0.085, 0.3636, 0.6967], ["O", 0.3715, 0.6229, 0.7308], ["O", 0.7665, 0.312, 0.7872], ["O", 0.2691, 0.077, 0.7942], ["O", 0.8965, 0.8381, 0.8036], ["O", 0.2583, 0.5063, 0.9341], ["O", 0.4279, 0.2521, 0.7785], ["O", 0.7642, 0.928, 0.9491], ["Hf", 0.1173, 0.6107, 0.9138], ["Hf", 0.493, 0.0004, 0.6375], ["O", 0.533, 0.7254, 0.9543], ["Hf", 0.0228, 0.1639, 0.9083], ["Hf", 0.7938, 0.2187, 0.8424], ["Hf", 0.3758, 0.5061, 0.8795], ["O", 0.4219, 0.0121, 0.4908], ["O", 0.6578, 0.941, 0.657], ["Si", 0.4509, 0.2564, 0.8285], ["Si", 0.6749, 0.6713, 0.4907], ["Hf", 0.8358, 0.4291, 0.9168], ["O", 0.9743, 0.0141, 0.9336], ["O", 0.2072, 0.1358, 0.7146], ["O", 0.4224, 0.5417, 0.4835], ["O", 0.659, 0.6795, 0.8903], ["O", 0.767, 0.8446, 0.5584], ["O", 0.9498, 0.3115, 0.5505], ["Hf", 0.0862, 0.3283, 0.5944], ["O", 0.6135, 0.1351, 0.4722], ["Si", 0.9613, 0.8293, 0.8467]]}, "definitions": "The barrier for holes is the channel's valence edge less the insulator's, and that for electrons is the insulator's conduction edge less the channel's. By our own rule, the glass's valence edge passes over one filled level for every 20 anions, which in oxides usually puts it 0.2 to 0.7 eV under the highest, and with nitrogen can put it further. Its conduction edge passes over up to as many empty levels that are spread over fewer than ten atoms.", "run_times": ["r²SCAN and HSE06 on the channel's crystal in our DFT code (8 atoms): 46 s on 16 vCPUs (Intel Xeon).", "melt, quench and vibrations of the glass with PET-MAD, 6 runs (105 atoms): 2,193 to 2,435 s each on 4 vCPUs (AMD EPYC).", "r²SCAN relaxation of the glass in our DFT code, 6 runs (105 atoms): 224 to 977 s each on 16 vCPUs (AMD EPYC, Intel Xeon).", "levels of the glass in our DFT code, once with HSE06 and twice with dielectric-dependent PBE0, 6 runs (105 atoms): 405 to 776 s each on 16 vCPUs (AMD EPYC, Intel Xeon).", "melt and quench of the insulator on the channel with PET-MAD, 10 runs (235 atoms): 507 to 1,144 s each on 16 vCPUs (AMD EPYC, Intel Xeon).", "r²SCAN relaxation of the stack in our DFT code, 10 runs (235 atoms): 318 to 927 s each on 16 vCPUs (AMD EPYC, Intel Xeon)."]}